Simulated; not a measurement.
{"formula": "KCaMnBr6", "space_group": "P-31c", "property": "relaxed structure and formation energy", "method": {"name": "r²SCAN+U+rVV10 (U = 1.7 eV on Mn)", "program": "dft", "known_error": "On oxides and halides with a U in our tests, it missed measured formation enthalpies by 0.03 eV per atom and volumes by 2% on average. Its competing phases and elements may have used any of our builds. Put on one zero, their energies agreed within 0.13 meV per atom in nine of ten, but about one magnetic run in fifty ended in another state."}, "notes": ["A learned potential took the relaxation's first steps, and DFT finished it. No distortion of lower symmetry was looked for, except any that an order of spins or orbitals brings, so the crystal may be unstable against one.", "The hull is built from a list of measured and predicted phases of these elements, in the same method. Most of those were relaxed by a learned potential and then loosely by DFT, which in a few left the potential's cell as it was.", "The energies of the metals with a U, and of O₂, F₂ and Cl₂, each have a shift that is fitted to measured formation enthalpies.", "The states at the Fermi level are averaged over about 0.1 eV.", "The formation energy is relative to bcc K, fcc Ca, Mn's fitted energy and solid Br₂.", "Our list of phases has no other structure of this formula, so none was compared.", "r²SCAN+U+rVV10 can choose the wrong magnetic order, or give one to a crystal that really has none."], "caution": "Some of these results are doubtful; see the notes after them.", "values": {"formation_energy_eV_per_atom": -1.556, "energy_above_hull_meV_per_atom": 90, "band_gap_eV": 0.0, "states_at_fermi_level_per_eV_per_atom": 1.04, "unenhanced_sommerfeld_coefficient_mJ_per_K2_per_mol_of_atoms": 2.45, "density_g_per_cm3": 3.44, "volume_Å3_per_atom": 32.87, "magnetic_order": "ferromagnetic", "kind_of_order_is_decided_in_this_method": false, "net_moment_μB_per_formula_unit": 4.0, "dimensions_of_bonding": 3, "is_polar": false, "nearest_neighbours_Å": {"Mn–Br": 2.6, "Ca–Br": 2.87, "K–Br": 3.22}, "neighbours": {"K": "6 Br at 3.22 Å [KBr₆ octahedron]", "Ca": "6 Br at 2.87 Å [CaBr₆ octahedron, angles 77 to 96°]", "Mn": "6 Br at 2.60 Å [MnBr₆ octahedron, angles 87 to 96°]", "Br": "1 Mn at 2.60 Å, 1 Ca at 2.87 Å and 1 K at 3.22 Å"}, "lowest_mixture_of_other_formulas": [{"formula": "MnBr2", "space_group": "P-3m1", "share_of_atoms": 0.333, "formation_energy_eV_per_atom": -1.26}, {"formula": "KCaBr3", "space_group": "Cmcm", "share_of_atoms": 0.278, "formation_energy_eV_per_atom": -2.205, "structure_is_from": "the Materials Project"}, {"formula": "KBr3", "space_group": "Pnma", "share_of_atoms": 0.222, "formation_energy_eV_per_atom": -1.036, "structure_is_by_analogy": true}, {"formula": "CaBr2", "space_group": "R-3m", "share_of_atoms": 0.167, "formation_energy_eV_per_atom": -2.298, "structure_is_from": "Alexandria"}], "energy_above_that_mixture_meV_per_atom": 90}, "structure": {"cell": {"a": 7.124, "c": 13.462}, "sites": [["K", "2b", 0, 0, 0], ["Ca", "2c", "1/3", "2/3", 0.25], ["Mn", "2d", "2/3", "1/3", 0.25], ["Br", "12i", 0.0294, 0.3861, 0.6354]], "relaxed_in": "r²SCAN+U+rVV10 (U = 1.7 eV on Mn)", "before_relaxation": {"source": "a calculated one from the Alexandria database", "space_group": "P-31c", "cell": {"a": 7.183, "c": 14.298}, "sites": [["K", "2b", 0, 0, 0], ["Ca", "2c", "1/3", "2/3", 0.25], ["Mn", "2d", "2/3", "1/3", 0.25], ["Br", "12i", 0.0343, 0.3873, 0.6434]]}}, "notes_on_the_results": {"notes": ["Through its 6 Br, Ca shares edges with 3 Mn. Through its 6 Br, Mn shares edges with 3 Ca. That count leaves out K.", "The CaBr₂ in the mixture lies 7 meV per atom below a measured form, which is in space group Pnnm (COD 4031227).", "The magnetic order is undecided, since the lowest states are too close to rank with confidence.", "The Mn ions lie on a symmetry axis and, by a rough count from the net moment, may have their d level partly filled. Uniform strains that split it led to no clearly lower state, but no run started from a Jahn–Teller distortion that alternates from ion to ion. So r²SCAN+U+rVV10 could have missed a gap that needs such a distortion, or an order of the orbitals or charges.", "Occupations of the d shells' natural orbitals, out of 1 for each spin, with U = 1.7 eV on Mn: Mn, majority 1.00 × 3, 0.89 × 2 and minority 0.16 × 2, 0.04 × 3.", "The electrons with a U may settle in several states, and this is the lowest that a search found in this cell.", "The crystal comes out as a metal with its U, which suits insulators: a U favours moments, and an order of charges or orbitals that would open a gap can be missed."]}, "run_times": {"relaxation_and_ground_state": ["The learned potential PET-OMat, first guess at the structure, which DFT may not use (18 atoms): 10 s on 4 vCPUs (Intel Xeon).", "r²SCAN+U+rVV10 single point, 18 runs (spin-polarised): from 7 s (18 atoms, 48 k-points, light settings) to 52 s (36 atoms, 98 k-points) on 16 vCPUs (Intel Xeon), summing to 6.8 min.", "r²SCAN+U+rVV10 single point, 6 runs (18 atoms, 12 k-points, spin-polarised, light settings): 14 to 36 s each on 4 vCPUs (Intel Xeon), summing to 2.5 min.", "r²SCAN+U+rVV10 search for the lowest filling of the orbitals, 2 runs (18 atoms, spin-polarised, light settings): 40 s (2×2×2 k-mesh) and 2.3 min (4 k-points) on 4 vCPUs (Intel Xeon).", "r²SCAN+U+rVV10 relaxation (18 atoms, 75 k-points, spin-polarised, 6 steps): 19 s on 16 vCPUs (Intel Xeon).", "r²SCAN+U+rVV10 single point with band energies, 2 runs (18 atoms, 196 k-points, spin-polarised): 30 s (bands at 54 k-points) and 47 s (bands at 68 k-points) on 16 vCPUs (Intel Xeon).", "Together these used 2.6 vCPU-hours."]}}